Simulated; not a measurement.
{"formula": "CoBr2", "space_group": "P-3m1", "property": "the electronic and static permittivities, Born charges and optical vibrations at Γ", "method": {"name": "the dielectric response, starting from the crystal as relaxed in r²SCAN+D3", "program": "our DFT code", "run_in": "r²SCAN+D3, with HSE06's ε∞", "by_quantity": ["birefringence: HSE06, on the structure from r²SCAN+D3, of the electrons alone, at long wavelengths; in size", "electronic permittivity: HSE06, on the structure from r²SCAN+D3", "refractive index: HSE06, on the structure from r²SCAN+D3, of the electrons alone, at long wavelengths"], "in_general": "Perturbation theory gives the electronic permittivity and, except in most magnets, the Born charges. Where it can't take the ground state's functional, another stands in. Harmonic vibrations give the ions' part. Against measurements, r²SCAN's electronic permittivity was typically 5% off (HSE06's 2%), at worst 31% high or 66% low, and the top frequency 3%. Across 120 crystals, r²SCAN's static permittivity was typically 4% off below 20, and 21% above. Our DFT code gives the electrons' response and force constants. A repeat uses VASP. Our own scripts take slopes where runs give only forces or Berry phases, impose symmetry and sum rules, find the modes, and apply Gonze and Lee's formulas."}, "caution": "Some of these results are doubtful; see the notes after them.", "values": {"electronic_permittivity": "4.07 (in HSE06, on the structure from r²SCAN+D3)", "static_permittivity": 6.2, "refractive_index": "2.016 (in HSE06, on the structure from r²SCAN+D3)", "birefringence": "0.214 (in HSE06, on the structure from r²SCAN+D3)", "lowest_optical_vibration_at_Γ_in_cm⁻¹": "102 (in r²SCAN+D3)", "highest_vibration_at_Γ_without_the_longitudinal_shift_in_cm⁻¹": "196 (in r²SCAN+D3)", "highest_vibration_at_Γ_with_the_longitudinal_shift_in_cm⁻¹": 225}, "structure": {"cell": {"a": 3.723, "c": 6.087}, "sites": [["Co", "1a", 0, 0, 0], ["Br", "2d", "1/3", "2/3", 0.2341]], "relaxed_in": "r²SCAN+D3", "starting_structure": "a calculated one from the Materials Project"}, "notes_on_the_results": {"notes": ["Our DFT code calculated the vibrations at Γ and the Born charges in r²SCAN+D3, from the forces and the Berry phases with atoms moved, for the relaxed crystal, in its magnetic order. Perturbation theory here doesn't take that functional with spin, so the electronic permittivity is HSE06's, on the same structure. The field's k-mesh was a little too coarse. So the response is corrected by half of the change that PBEsol+U shows from that mesh to a converged one, since HSE06's electronic permittivity changed by about that share in our tests. Uncorrected, its mean is 4.03. In our tests HSE06's electronic permittivity was 5% below the measured one in MnO, and 7 to 25% below PBEsol+U's in four oxides.", "Electronic permittivity ε∞, with the ions held: 4.35 in the plane of a and b and 3.50 along c, with a mean of 4.07. Well below the gap and above the vibrations, the mean gives a refractive index of 2.016, and the birefringence is 0.214, with the lower index for a field along c.", "Born charges in e, as means over directions: Co +1.98 (principal values +1.24, +2.35 and +2.35), Br −0.99 (principal values −1.18, −1.18 and −0.62).", "Static permittivity, with the ions free and the cell held: 7.18 in the plane of a and b and 4.13 along c, with a mean of 6.16. Of the 2.10 that the ions add to the mean, 1.89 comes from the vibration at 175 cm⁻¹ (kinetic energy 73% Co and 27% Br) and 0.21 from that at 196 cm⁻¹ (73% Co and 27% Br). The polar vibrations' mean frequency, weighted by what each adds and taken over inverse squares, is 177 cm⁻¹.", "Optical vibrations at Γ, without the longitudinal shift, in cm⁻¹: 102 (×2), 163, 175* (×2), 196*. Those marked * are infrared-active. The lowest one's kinetic energy is 100% Br, and the highest one's 73% Co and 27% Br. With the field that a long polar wave brings, the highest frequency in any direction is 225 cm⁻¹.", "For comparison, the crystal was relaxed again and calculated wholly in PBEsol, with a U of 3.32 eV on Co, without dispersion forces. Its volume there is 3.5% larger. That gives a mean electronic permittivity of 4.51 and a static one of 6.36, with the lowest vibration at 100 cm⁻¹."], "on_the_method": {"caveats": ["Our DFT code calculated the vibrations at Γ and the Born charges in r²SCAN+D3, from the forces and the Berry phases with atoms moved, for the relaxed crystal, in its magnetic order. Perturbation theory here doesn't take that functional with spin, so the electronic permittivity is HSE06's, on the same structure. The field's k-mesh was a little too coarse. So the response is corrected by half of the change that PBEsol+U shows from that mesh to a converged one, since HSE06's electronic permittivity changed by about that share in our tests. Uncorrected, its mean is 4.03. In our tests HSE06's electronic permittivity was 5% below the measured one in MnO, and 7 to 25% below PBEsol+U's in four oxides.", "D3's coefficients change steeply with this crystal's size, which may have given it a false cell, energy, modulus or magnetic order."]}}, "run_times": {"this_calculation": ["Our DFT code, r²SCAN+D3 finite-difference Γ-point phonons with their ground state (6 atoms, 144 k-points, spin-polarised): 71 s on 16 vCPUs (Intel Xeon).", "Our DFT code, r²SCAN+D3 single point with Berry-phase polarisation, 4 runs (6 atoms, 192 k-points, spin-polarised): 20 s to 2.3 min each on 4 vCPUs, summing to 4.3 min.", "Our DFT code, HSE06 single point (6 atoms, 36 k-points, spin-polarised): 30 s on 16 vCPUs (Intel Xeon).", "Our DFT code, HSE06 DFPT permittivity and Born charges with their ground state (6 atoms, 36 k-points, spin-polarised): 5.0 min on 16 vCPUs (Intel Xeon).", "Our DFT code, PBEsol+U single point, 7 runs (6 atoms, spin-polarised): from 1 s (50 k-points, light settings) to 10 s (72 k-points) on 4 vCPUs, summing to 27 s.", "Our DFT code, PBEsol+U search for the lowest filling of the orbitals, 3 runs (6 atoms, 36 k-points, spin-polarised, light settings): 1 to 16 s each on 4 vCPUs, summing to 19 s.", "Our DFT code, PBEsol+U single point with band energies, 4 runs (6 atoms, 300 k-points, spin-polarised): from 3 s (bands at 17 k-points) to 33 s (bands at 62 k-points) on 4 vCPUs, summing to 55 s.", "Our DFT code, PBEsol+U DFPT permittivity and Born charges with their ground state (6 atoms, 36 k-points, spin-polarised): 12 s on 4 vCPUs (AMD EPYC).", "Our DFT code, PBEsol+U DFPT permittivity and Born charges with their ground state (6 atoms, 144 k-points, 192-point k-mesh for the field's response in a reduced basis, 1,600-point k-mesh for the sum of the electric susceptibility, spin-polarised): 75 s on 16 vCPUs (AMD EPYC).", "Our DFT code, PBEsol+U relaxation, 2 runs (6 atoms, spin-polarised): 20 s (300 k-points, 3 steps) and 28 s (72 k-points, 10 steps) on 4 vCPUs (Intel Xeon).", "Our DFT code, PBEsol+U DFPT Γ-point phonons, permittivity and Born charges with their ground state (6 atoms, 144 k-points, 192-point k-mesh for the field's response in a reduced basis, 1,600-point k-mesh for the sum of the electric susceptibility, spin-polarised): 5.0 min on 16 vCPUs (Intel Xeon).", "Together these used 3.9 vCPU-hours."]}}